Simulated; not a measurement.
{"formula": "Li2ZrTeO6", "space_group": "R3", "property": "infrared spectrum", "method": {"name": "r²SCAN, from the harmonic vibrations at Γ and the Born charges", "program": "dft", "known_error": "In our tests of r²SCAN on 200 measured infrared and Raman lines of 41 crystals, half of the frequencies were within 1.6% and nine in ten within 7%, soft ones worst, but no intensity was compared with a measurement."}, "notes": ["By symmetry, the optical modes are 9A + 9E, seen in both Raman and infrared spectra.", "Only a few kinds of bond are examined in naming a mode's motion, so it may also stretch others.", "The lines are at their harmonic, transverse frequencies. Stability away from Γ wasn't calculated. Intensities are areas, averaged over directions and for a mole of the formula as it's written. A relative one has the largest as 100. Brackets give the direction of the field that is absorbed. Only the main shares of the kinetic energy are given.", "The values leave out spin–orbit coupling.", "The remaining notes are on the crystal's structure and ground state.", "The gap in r²SCAN is typically 20 to 30% too narrow, by our tests."], "caution": "Some of these results are doubtful; see the notes after them.", "values": {"infrared_active_lines": 18, "strongest_line_cm-1": 662, "its_intensity_km_per_mol": 1912, "total_intensity_km_per_mol": 9852, "highest_polar_longitudinal_frequency_cm-1": 831, "lines": [{"frequency_cm-1": 178, "symmetry": "A (∥ c)", "relative_intensity": 0, "raman_active": true, "kinetic_energy": "Li 73%"}, {"frequency_cm-1": 186, "symmetry": "A (∥ c)", "relative_intensity": 68, "raman_active": true, "kinetic_energy": "O 41%, Li 37%, Zr 21%"}, {"frequency_cm-1": 199, "symmetry": "E (⊥ c)", "relative_intensity": 36, "raman_active": true, "kinetic_energy": "O 69%, Zr 21%"}, {"frequency_cm-1": 227, "symmetry": "E (⊥ c)", "relative_intensity": 29, "raman_active": true, "kinetic_energy": "O 56%, Zr 31%"}, {"frequency_cm-1": 249, "symmetry": "E (⊥ c)", "relative_intensity": 17, "raman_active": true, "kinetic_energy": "O 80%", "motion": "bends TeO₆ groups"}, {"frequency_cm-1": 291, "symmetry": "A (∥ c)", "relative_intensity": 16, "raman_active": true, "kinetic_energy": "Li 52%, O 27%"}, {"frequency_cm-1": 337, "symmetry": "A (∥ c)", "relative_intensity": 13, "raman_active": true, "kinetic_energy": "O 66%, Te 16%", "motion": "bends TeO₆ groups"}, {"frequency_cm-1": 361, "symmetry": "A (∥ c)", "relative_intensity": 0, "raman_active": true, "kinetic_energy": "O 91%", "motion": "turns TeO₆ groups"}, {"frequency_cm-1": 386, "symmetry": "E (⊥ c)", "relative_intensity": 13, "raman_active": true, "kinetic_energy": "Li 47%, Te 23%, O 23%"}, {"frequency_cm-1": 416, "symmetry": "A (∥ c)", "relative_intensity": 0, "raman_active": true, "kinetic_energy": "O 64%, Te 20%", "motion": "bends TeO₆ groups"}, {"frequency_cm-1": 421, "symmetry": "E (⊥ c)", "relative_intensity": 70, "raman_active": true, "kinetic_energy": "Li 55%, O 36%"}, {"frequency_cm-1": 436, "symmetry": "E (⊥ c)", "relative_intensity": 38, "raman_active": true, "kinetic_energy": "Li 73%, O 20%"}, {"frequency_cm-1": 464, "symmetry": "A (∥ c)", "relative_intensity": 2, "raman_active": true, "kinetic_energy": "O 82%", "motion": "bends TeO₆ groups"}, {"frequency_cm-1": 471, "symmetry": "E (⊥ c)", "relative_intensity": 9, "raman_active": true, "kinetic_energy": "O 92%", "motion": "bends TeO₆ groups"}, {"frequency_cm-1": 618, "symmetry": "E (⊥ c)", "relative_intensity": 21, "raman_active": true, "kinetic_energy": "O 99%", "motion": "stretches Te–O antisymmetrically"}, {"frequency_cm-1": 638, "symmetry": "A (∥ c)", "relative_intensity": 81, "raman_active": true, "kinetic_energy": "O 94%", "motion": "stretches Te–O antisymmetrically"}, {"frequency_cm-1": 662, "symmetry": "E (⊥ c)", "relative_intensity": 100, "raman_active": true, "kinetic_energy": "O 96%", "motion": "stretches Te–O antisymmetrically"}, {"frequency_cm-1": 810, "symmetry": "A (∥ c)", "relative_intensity": 0, "raman_active": true, "kinetic_energy": "O 100%", "motion": "stretches Te–O symmetrically"}]}, "structure": {"cell": {"a": 5.167, "c": 13.898}, "sites": [["Li", "3a", 0, 0, 0], ["Li", "3a", 0, 0, 0.5111], ["Zr", "3a", 0, 0, 0.7254], ["Te", "3a", 0, 0, 0.2211], ["O", "9b", 0.0359, 0.7083, 0.2951], ["O", "9b", 0.048, 0.3608, 0.8025]], "relaxed_in": "r²SCAN", "starting_structure": "a measured one from the Crystallography Open Database"}, "ground_state": {"method": "r²SCAN", "program": "dft", "energy_above_hull_meV_per_atom": 0, "magnetic_order": "none"}, "notes_on_the_results": {"notes": ["The second strongest line, at 638 cm⁻¹, is 81% as strong as the strongest, so a small error could make them change places.", "The Born charges, as means over directions and each element's atoms, are 1.09 for Li, 5.66 for Zr, 5.91 for Te and −2.29 for O. A line's dipole needn't follow from the mean Born charges, since their principal values run from −3.88 to −1.45 for O.", "The remaining notes are on the crystal's structure and ground state.", "The crystal's relaxation moved far from the starting structure."]}, "run_times": {"this_property": ["r²SCAN DFPT Γ-point phonons, permittivity and Born charges with their ground state (10 atoms, 98 k-points, further k-points of its own for the field's response): 34 s on 4 vCPUs (Intel Xeon Platinum 8488C)."]}}